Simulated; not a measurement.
{"formula": "Ba2Sr2As2O", "space_group": "I4/mmm", "property": "band gap under pressure", "method": {"name": "r²SCAN+rVV10, from cells of slightly less and more volume with the shape and atoms relaxed, at 0 K", "program": "dft", "known_error": "In our tests of r²SCAN on nine mostly stiff crystals without moments, the gap's dE/d ln V was on average 1.0 eV from the measured one and its dE/dP 7 meV per GPa, though a soft crystal's error per GPa can be many times that."}, "caution": "The crystal's structure or ground state is in some doubt; see the notes after the results.", "structure": {"cell": {"a": 4.904, "c": 17.041}, "sites": [["Ba", "4e", 0, 0, 0.1717], ["Sr", "4c", 0, 0.5, 0], ["As", "4e", 0, 0, 0.3691], ["O", "2a", 0, 0, 0]], "relaxed_in": "r²SCAN+rVV10", "starting_structure": "a calculated one, made by putting other elements into a structure from the Materials Project or the Crystallography Open Database and relaxing it with the learned potential PET-OMat"}, "values": {"gap_slope_with_pressure_meV_per_GPa": -42.0, "gap_slope_with_log_volume_eV": 2.05, "least_direct_gap_slope_with_log_volume_eV": 2.05, "hydrostatic_bulk_modulus_GPa": 48.9}, "ground_state": {"method": "r²SCAN+rVV10", "program": "dft", "energy_above_hull_meV_per_atom": 0, "band_gap_eV": 0.88, "magnetic_order": "none"}, "notes_on_the_results": {"notes": ["With 2% less and more volume (steps of 0.02 in ln V), and the shape and atoms relaxed, the pressure changes by +1.02 and −0.93 GPa, which is a bulk modulus of 48.9 GPa. Each 1% of volume changes a by 0.31% and c by 0.38%.", "The r²SCAN+rVV10 gap changes by −43 meV when squeezed and by +39 meV when stretched, so dE/d ln V is 2.05 eV and dE/dP is −42.0 meV per GPa.", "The gap stays direct, so the least direct gap has nearly the same slope.", "The remaining notes are on the crystal's structure and ground state.", "At its size, the gap in r²SCAN+rVV10 is typically 20 to 40% too narrow, by our tests, and can be under half the real one."]}, "run_times": {"this_property": ["r²SCAN+rVV10 relaxation in a fixed cell, 5 runs (7 atoms, 243 k-points): from 7 s to 10 s (both of those: 2 steps) on 16 vCPUs (AMD EPYC), summing to 44 s.", "r²SCAN+rVV10 single point with band energies, 3 runs (7 atoms, bands at 30 k-points): from 9 s (75 k-points) to 12 s (147 k-points) on 4 vCPUs (AMD EPYC), summing to 32 s.", "Together these used 14 vCPU-minutes."]}}